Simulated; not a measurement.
{"formula": "CaLa2Cu", "space_group": "P4mm", "property": "electric field gradients and quadrupole couplings", "method": {"name": "r²SCAN", "program": "dft", "known_error": "In our tests on 74 crystals, none a known magnet or with a U, 83 quadrupole couplings lay typically 10% from the measured ones, but small ones can be far off, and in four salts with nearly degenerate d orbitals Fe's Mössbauer splittings were mostly 1.6 to 3 times too large."}, "notes": ["The gradients are for atoms at rest. Vzz is the tensor's principal value of largest size. A coupling is the size of eQVzz/h, for the isotope's tabulated quadrupole moment Q (Stone, IAEA, INDC(NDS)-0833, 2021). A site's number counts its element's sites in the structure's order.", "The gradients are those of the magnetic state, whose order, uneven filling of the orbitals or slight distortion can give a site a gradient or an asymmetry that the structure's symmetry forbids. Where it makes a site's atoms differ, the largest is given. An NQR line leaves out the hyperfine field of that order, which would split it."], "caution": "Some of these results are doubtful; see the notes after them.", "values": {"sites": {"Ca": {"Vzz_1e21_V_per_m2": -0.44, "asymmetry": 0.0, "isotope": "43Ca", "quadrupole_coupling_size_MHz": 0.43, "highest_NQR_line_MHz": 0.092}, "La1": {"Vzz_1e21_V_per_m2": 0.06, "asymmetry": 0.0, "isotope": "139La", "quadrupole_coupling_size_MHz": 0.311, "highest_NQR_line_MHz": 0.067}, "La2": {"Vzz_1e21_V_per_m2": -3.71, "asymmetry": 0.0, "isotope": "139La", "quadrupole_coupling_size_MHz": 18.5, "highest_NQR_line_MHz": 3.96}, "Cu": {"Vzz_1e21_V_per_m2": -0.98, "asymmetry": 0.0, "Vzz_axis": "along c", "isotope": "63Cu", "quadrupole_coupling_size_MHz": 5.24, "highest_NQR_line_MHz": 2.62}}}, "structure": {"cell": {"a": 3.649, "c": 9.323}, "sites": [["Ca", "1a", 0, 0, 0], ["La", "1a", 0, 0, 0.376], ["La", "1b", 0.5, 0.5, 0.6617], ["Cu", "1b", 0.5, 0.5, 0.1936]], "relaxed_in": "r²SCAN", "starting_structure": "a calculated one from the Alexandria database"}, "ground_state": {"method": "r²SCAN", "program": "dft", "energy_above_hull_meV_per_atom": 77, "magnetic_order": "ferromagnetic", "kind_of_order_is_decided_in_this_method": false}, "notes_on_the_results": {"notes": ["By Löwdin's projections, Cu's d orbitals hold 9.73 electrons, and dxy + dx²−y² − (dxz + dyz)/2 − dz² is 0.00, with z along the axis of Vzz. These counts move charge from anions to cations, so they compare only between sites with like neighbours, and to about 0.03 electron. A positive imbalance makes Vzz more positive, but uneven p orbitals, which aren't counted, often outweigh it.", "At Ca, La1 and La2, a coarser mesh of k-points may change the gradient by up to a quarter, or by 0.04 × 10²¹ V/m² where it is small.", "The remaining notes are on the crystal's structure and ground state.", "The magnetic order is undecided, since the lowest states are too close to rank with confidence. DFT often gives a metal weak moments that the real one lacks, so this one's may not be real."]}, "run_times": {"this_property": ["r²SCAN single point with electric field gradients, 2 runs (4 atoms, spin-polarised): 74 s (3,072 k-points) and 5.6 min (8,112 k-points) on 16 vCPUs.", "r²SCAN single point (4 atoms, 1,800 k-points, spin-polarised): 3.9 min on 4 vCPUs (AMD EPYC).", "Together these used 2.1 vCPU-hours."]}}